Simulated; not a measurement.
{"formula": "BiMg2FeO6", "space_group": "R3", "property": "infrared spectrum", "method": {"name": "r²SCAN+U (U = 2.5 eV on Fe), from the harmonic vibrations at Γ and the Born charges, with those charges from Berry phases, and with the electronic permittivity in HSE06", "program": "dft", "known_error": "In our tests of r²SCAN on 200 measured infrared and Raman lines of 41 crystals, half of the frequencies were within 1.6% and nine in ten within 7%, soft ones worst, but no intensity was compared with a measurement; none of those tests was on a magnet."}, "notes": ["By symmetry, the optical modes are 9A + 9E, seen in both Raman and infrared spectra.", "Only a few kinds of bond are examined in naming a mode's motion, so it may also stretch others.", "The magnetic order has less symmetry than the atoms, and the modes are averaged over its domains, so any splitting that it causes is left out.", "The lines are at their harmonic, transverse frequencies. Stability away from Γ wasn't calculated. Intensities are areas, averaged over directions and for a mole of the formula as it's written. A relative one has the largest as 100. Brackets give the direction of the field that is absorbed. Only the main shares of the kinetic energy are given.", "r²SCAN can greatly overstate the polar distortion of a salt of Pb or Bi, and the frequencies and the static permittivity may then be well off.", "The values leave out spin–orbit coupling.", "The remaining notes are on the crystal's structure and ground state.", "In our tests on oxides, the gap in r²SCAN with a U missed measured ones by 0.5 eV on average, and was about as often too wide as too narrow.", "r²SCAN+U can choose the wrong magnetic order, or give one to a crystal that really has none."], "caution": "Some of these results are doubtful; see the notes after them.", "values": {"infrared_active_lines": 18, "strongest_line_cm-1": 447, "its_intensity_km_per_mol": 2323, "total_intensity_km_per_mol": 7914, "highest_polar_longitudinal_frequency_cm-1": 667, "lines": [{"frequency_cm-1": 186, "symmetry": "A (∥ c)", "relative_intensity": 0, "raman_active": true, "kinetic_energy": "Bi 33%, Mg 30%, Fe 26%"}, {"frequency_cm-1": 209, "symmetry": "E (⊥ c)", "relative_intensity": 9, "raman_active": true, "kinetic_energy": "Fe 40%, Bi 35%"}, {"frequency_cm-1": 238, "symmetry": "A (∥ c)", "relative_intensity": 34, "raman_active": true, "kinetic_energy": "Fe 45%, O 39%"}, {"frequency_cm-1": 272, "symmetry": "E (⊥ c)", "relative_intensity": 26, "raman_active": true, "kinetic_energy": "O 67%, Fe 17%"}, {"frequency_cm-1": 281, "symmetry": "E (⊥ c)", "relative_intensity": 12, "raman_active": true, "kinetic_energy": "O 66%, Mg 22%"}, {"frequency_cm-1": 309, "symmetry": "A (∥ c)", "relative_intensity": 28, "raman_active": true, "kinetic_energy": "Mg 58%, O 41%", "motion": "stretches Mg–O"}, {"frequency_cm-1": 310, "symmetry": "E (⊥ c)", "relative_intensity": 3, "raman_active": true, "kinetic_energy": "O 54%, Mg 33%"}, {"frequency_cm-1": 355, "symmetry": "E (⊥ c)", "relative_intensity": 26, "raman_active": true, "kinetic_energy": "Mg 54%, O 40%"}, {"frequency_cm-1": 364, "symmetry": "A (∥ c)", "relative_intensity": 0, "raman_active": true, "kinetic_energy": "Mg 74%", "motion": "stretches Mg–O"}, {"frequency_cm-1": 397, "symmetry": "A (∥ c)", "relative_intensity": 0, "raman_active": true, "kinetic_energy": "O 96%"}, {"frequency_cm-1": 416, "symmetry": "E (⊥ c)", "relative_intensity": 33, "raman_active": true, "kinetic_energy": "O 61%, Mg 37%", "motion": "stretches Mg–O"}, {"frequency_cm-1": 447, "symmetry": "E (⊥ c)", "relative_intensity": 100, "raman_active": true, "kinetic_energy": "O 81%, Mg 15%", "motion": "stretches Mg–O"}, {"frequency_cm-1": 452, "symmetry": "A (∥ c)", "relative_intensity": 20, "raman_active": true, "kinetic_energy": "O 89%", "motion": "stretches Mg–O"}, {"frequency_cm-1": 497, "symmetry": "E (⊥ c)", "relative_intensity": 7, "raman_active": true, "kinetic_energy": "O 96%"}, {"frequency_cm-1": 503, "symmetry": "A (∥ c)", "relative_intensity": 6, "raman_active": true, "kinetic_energy": "O 98%", "motion": "stretches Mg–O"}, {"frequency_cm-1": 525, "symmetry": "A (∥ c)", "relative_intensity": 24, "raman_active": true, "kinetic_energy": "O 98%"}, {"frequency_cm-1": 595, "symmetry": "E (⊥ c)", "relative_intensity": 11, "raman_active": true, "kinetic_energy": "O 97%"}, {"frequency_cm-1": 623, "symmetry": "A (∥ c)", "relative_intensity": 0, "raman_active": true, "kinetic_energy": "O 99%", "motion": "stretches Fe–O"}]}, "structure": {"cell": {"a": 5.235, "c": 14.054}, "sites": [["Bi", "3a", 0, 0, 0], ["Mg", "3a", 0, 0, 0.2082], ["Mg", "3a", 0, 0, 0.7088], ["Fe", "3a", 0, 0, 0.4973], ["O", "9b", 0.0091, 0.6986, 0.1042], ["O", "9b", 0.0391, 0.3707, 0.2687]], "relaxed_in": "r²SCAN+U (U = 2.5 eV on Fe)", "starting_structure": "a calculated one from the Alexandria database"}, "ground_state": {"method": "r²SCAN+U", "program": "dft", "energy_above_hull_meV_per_atom": 21, "magnetic_order": "antiferromagnetic"}, "notes_on_the_results": {"notes": ["The field's k-mesh was a little too coarse. So HSE06's response is corrected by half of the change that PBEsol+U shows from that mesh to a converged one, since HSE06's electronic permittivity changed by about that share in our tests. Uncorrected, the mean electronic permittivity is 4.70. In our tests HSE06's electronic permittivity was 5% below the measured one in MnO, and 7 to 25% below PBEsol+U's in four oxides.", "The Born charges, as means over directions and each element's atoms, are 4.89 for Bi, 2.08 for Mg, 3.99 for Fe and −2.17 for O. A line's dipole needn't follow from the mean Born charges, since their principal values run from −3.22 to −1.52 for O."]}, "run_times": {"this_property": ["r²SCAN+U finite-difference Γ-point phonons with their ground state (20 atoms, 72 k-points, spin-polarised): 11 min on 16 vCPUs (Intel Xeon).", "r²SCAN+U single point with Berry-phase polarisation, 61 runs (20 atoms, 144 k-points, spin-polarised): 17 to 72 s each on 16 vCPUs, summing to 41 min.", "HSE06 single point (20 atoms, 24 k-points, spin-polarised): 58 s on 16 vCPUs (AMD EPYC).", "HSE06 DFPT permittivity and Born charges with their ground state (20 atoms, 24 k-points, spin-polarised): 20 min on 32 vCPUs (AMD EPYC).", "PBEsol+U single point, 2 runs (20 atoms, spin-polarised): 20 s (48 k-points) and 64 s (168 k-points) on 4 vCPUs (Intel Xeon 6975P-C).", "PBEsol+U single point with band energies, 2 runs (20 atoms, 168 k-points, spin-polarised): 2.0 min (bands at 29 k-points) and 2.5 min (bands at 154 k-points) on 4 vCPUs (Intel Xeon).", "PBEsol+U DFPT permittivity and Born charges with their ground state (20 atoms, 24 k-points, spin-polarised): 3.0 min on 16 vCPUs (AMD EPYC).", "PBEsol+U DFPT permittivity and Born charges with their ground state (20 atoms, 96 k-points, 384-point k-mesh for the field's response in a reduced basis, spin-polarised): 3.6 min on one H100 GPU.", "Together these used 26 vCPU-hours and 3.6 min of an H100."]}}